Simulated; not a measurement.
{"formula": "Sr2Sb2O7", "space_group": "Imma", "property": "band gap", "method": {"name": "HSE06, without phonons or spin–orbit coupling, but for the values that name the coupling", "program": "dft", "known_error": "In our tests on 31 oxides and halides of Zn, Cd, Ga, In, Ge, Sn or Sb, HSE06's gap was nearly always narrower than the measured one, by 0.55 eV on average."}, "notes": ["HSE06's band edges were sought on its k-mesh, at points where the ground state's bands lie at or near their edges, and where its own levels pointed to a narrower gap. So a place that symmetry doesn't fix is usually taken from those bands, and is only rough.", "The change that spin–orbit coupling makes to the gap is from HSE06 made self-consistent with it.", "Coordinates of k are in the reciprocal axes of the conventional cell."], "structure": {"cell": {"a": 7.483, "b": 10.4, "c": 7.714}, "sites": [["Sr", "4a", 0, 0, 0], ["Sr", "4c", 0.25, 0.25, 0.25], ["Sb", "4b", 0, 0, 0.5], ["Sb", "4d", 0.25, 0.25, 0.75], ["O", "4e", 0, 0.25, 0.8467], ["O", "8h", 0, 0.0912, 0.2819], ["O", "16j", 0.203, 0.1188, 0.5695]], "relaxed_in": "r²SCAN", "starting_structure": "a calculated one from the Materials Project"}, "values": {"band_gap_eV": 3.34, "gap_type": "indirect", "valence_top_at": "zone-boundary point k = (0.5, 0, 0.5)", "conduction_bottom_at": "Γ", "least_direct_gap_eV": 3.66, "least_direct_gap_at": "near k = (0, 0, 0.09)", "band_gap_with_spin_orbit_eV": 3.34, "least_direct_gap_with_spin_orbit_eV": 3.67}, "measured": ["The measured optical gap is 4.3 eV, from a Tauc plot, at an unstated temperature, by diffuse reflectance, on a powder, taken here to be of the form with space group Imma (Gelin et al., arXiv:2303.03332, 2023).", "A measured optical gap includes the effect of vibrations, which usually narrow it, by as much as 1 eV in the widest gaps. The exciton's binding lowers it too, and only some calculations include that. It can lie above a calculated one where the gap is indirect or forbidden, or where it is read from a Tauc plot, which depends on the kind of transition that is assumed.", "Measured: band gap 4.0 eV (weberite).", "Measured: band gap 4.3 eV (orthorhombic, powder, UV-vis diffuse reflectance)."], "ground_state": {"method": "r²SCAN", "program": "dft", "energy_above_hull_meV_per_atom": 0, "band_gap_eV": 2.3, "band_gap_with_spin_orbit_eV": 2.31, "magnetic_order": "none"}, "run_times": {"this_property": ["HSE06 single point with band energies, 2 runs (22 atoms): 42 s (16 k-points, bands at 1 k-point) and 46 s (3×3×3 k-mesh, bands at 2 k-points) on 16 vCPUs.", "HSE06+SOC single point with band energies (22 atoms, 16 k-points, bands at 1 k-point): 3.2 min on 32 vCPUs (AMD EPYC).", "Together these used 2.1 vCPU-hours."]}}